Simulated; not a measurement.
{"formula": "Cu6TiMoSe8", "space_group": "P-42m", "property": "relaxed structure and formation energy", "method": {"name": "r²SCAN", "program": "dft", "known_error": "On compounds other than oxides and halides in our tests, it missed measured formation enthalpies by 0.06 eV per atom and volumes by 1.6% on average. Its competing phases and elements may have used one too. Put on one zero, their energies agreed within 0.13 meV per atom in nine of ten, but about one magnetic run in fifty ended in another state."}, "notes": ["A learned potential took the relaxation's first steps, and DFT finished it. No distortion of lower symmetry was looked for, except any that an order of spins or orbitals brings, so the crystal may be unstable against one.", "The hull is built from a list of measured and predicted phases of these elements, in the same method. Most of those were relaxed by a learned potential and then loosely by DFT, which in a few left the potential's cell as it was.", "In our tests the cohesive energies of 22 transition metals missed by 0.4 eV per atom on average, and a compound carries its elements' errors in proportion.", "A label such as Cu1 counts that element's sites, in the structure's order.", "Our list of phases has no other structure of this formula, so none was compared.", "r²SCAN puts Cu's and Ag's filled d levels too high, so such a compound's gap is typically 0.6 to 1.1 eV too narrow, and can close."], "caution": "Some of these results are doubtful; see the notes after them.", "values": {"formation_energy_eV_per_atom": -0.542, "energy_above_hull_meV_per_atom": 0, "cohesive_energy_eV_per_atom": 3.91, "band_gap_eV": 0.0, "states_at_fermi_level_per_eV_per_atom": 0.12, "unenhanced_sommerfeld_coefficient_mJ_per_K2_per_mol_of_atoms": 0.29, "density_g_per_cm3": 5.48, "volume_Å3_per_atom": 21.93, "magnetic_order": "none", "dimensions_of_bonding": 3, "is_polar": false, "nearest_neighbours_Å": {"Cu–Se": 2.4, "Mo–Se": 2.4, "Ti–Se": 2.43}, "neighbours": {"Cu1": "4 Se at 2.43 Å and 2 Ti at 2.80 Å [CuSe₄ tetrahedron]", "Cu2": "4 Se at 2.43 Å and 2 Mo at 2.80 Å [CuSe₄ tetrahedron]", "Cu3": "4 Se (2 at 2.40 and 2 at 2.42 Å), 1 Ti at 2.79 Å and 1 Mo at 2.80 Å [CuSe₄ tetrahedron]", "Ti": "4 Se at 2.43 Å and 6 Cu (2 at 2.79 and 4 at 2.80 Å) [TiSe₄ tetrahedron]", "Mo": "4 Se at 2.40 Å and 6 Cu at 2.80 Å [MoSe₄ tetrahedron]", "Se1": "1 Mo at 2.40 Å and 3 Cu (1 at 2.40 and 2 at 2.43 Å)", "Se2": "3 Cu (1 at 2.42 and 2 at 2.43 Å) and 1 Ti at 2.43 Å"}, "shortest_distances_of_other_pairs_Å": {"Cu–Cu": 3.95}, "lowest_mixture_of_other_formulas": [{"formula": "Cu3TiSe4", "space_group": "P-43m", "share_of_atoms": 0.5, "formation_energy_eV_per_atom": -0.641, "structure_is_from": "OQMD"}, {"formula": "Cu3Se2", "space_group": "P-42_1m", "share_of_atoms": 0.312, "formation_energy_eV_per_atom": -0.191, "structure_is_from": "the Materials Project"}, {"formula": "MoSe2", "space_group": "P6_3/mmc", "share_of_atoms": 0.188, "formation_energy_eV_per_atom": -0.746, "structure_is_from": "the Materials Project"}], "energy_above_that_mixture_meV_per_atom": -22}, "structure": {"cell": {"a": 5.605, "c": 11.167}, "sites": [["Cu", "2e", 0.5, 0, 0], ["Cu", "2f", 0.5, 0, 0.5], ["Cu", "2g", 0, 0, 0.2494], ["Ti", "1a", 0, 0, 0], ["Mo", "1c", 0, 0, 0.5], ["Se", "4n", 0.2461, 0.2461, 0.3748], ["Se", "4n", 0.2499, 0.2499, 0.8746]], "relaxed_in": "r²SCAN", "before_relaxation": {"source": "a calculated one, made by putting other elements into a structure from the Materials Project or the Crystallography Open Database and relaxing it with the learned potential PET-OMat", "space_group": "P-42m", "cell": {"a": 5.648, "c": 11.283}, "sites": [["Cu", "2e", 0.5, 0, 0], ["Cu", "2f", 0.5, 0, 0.5], ["Cu", "2g", 0, 0, 0.2506], ["Ti", "1a", 0, 0, 0], ["Mo", "1c", 0, 0, 0.5], ["Se", "4n", 0.2469, 0.2469, 0.3753], ["Se", "4n", 0.2488, 0.2488, 0.8752]]}}, "notes_on_the_results": {"notes": ["The states at the Fermi level are averaged over about 0.1 eV. Its bands overlap so little that this average may be what gives it most of them, so they and the Sommerfeld coefficient are only rough.", "Through its 4 Se, Cu1 shares edges with 2 Ti, and corners with 8 Cu (Cu–Se–Cu 109 to 110°). Through its 4 Se, Cu2 shares edges with 2 Mo, and corners with 8 Cu (Cu–Se–Cu 110°). Through its 4 Se, Cu3 shares edges with 1 Ti and 1 Mo, and corners with 8 Cu (Cu–Se–Cu 109 to 110°). Through its 4 Se, Ti shares edges with 6 Cu. Through its 4 Se, Mo shares edges with 6 Cu.", "The formation energy is relative to fcc Cu, ω-Ti (lower in r²SCAN than its usual form), bcc Mo and trigonal Se.", "No lower state came from starting with parallel or opposed spins.", "It has no gap, as the valence and conduction bands overlap, by at least 0.06 eV."]}, "run_times": {"relaxation_and_ground_state": ["The learned potential PET-MAD, first guess at the structure, which DFT may not use (16 atoms): 9 s on 4 vCPUs (AMD EPYC).", "r²SCAN single point, 7 runs (16 atoms): from 27 s (100 k-points, light settings) to 64 s (100 k-points, spin-polarised, light settings) on 4 vCPUs (AMD EPYC), summing to 5.4 min.", "r²SCAN single point, 4 runs: from 35 s (32 atoms, 50 k-points, spin-polarised, light settings) to 56 s (32 atoms, 64 k-points, spin-polarised, light settings) on 16 vCPUs (AMD EPYC), summing to 3.1 min.", "r²SCAN relaxation (16 atoms, 128 k-points, 5 steps): 25 s on 16 vCPUs (AMD EPYC).", "r²SCAN single point with band energies, 3 runs (16 atoms, 128 k-points): from 18 s (bands at 34 k-points) to 64 s (bands at 234 k-points) on 16 vCPUs (AMD EPYC), summing to 1.8 min.", "Together these used 1.8 vCPU-hours."]}}